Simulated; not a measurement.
{"formula": "Cs2LiGdCl6", "space_group": "Fm-3m", "property": "refractive index and optical absorption", "method": {"name": "r²SCAN+rVV10 by independent particles, moved to HSE06's gap, without excitons, local fields, phonons or spin–orbit coupling", "program": "dft", "known_error": "We have no test on magnets, and in our tests on 54 other crystals with direct gaps over 1.2 eV, it missed the refractive index measured below the gap by 3% on average."}, "notes": ["In a magnet one shift for all transitions is crude, and those within an ion's own shell, which colour many such crystals, are missing. r²SCAN+rVV10 misplaces the f levels of Gd, so the transitions from or to them are unreliable.", "The onsets rest on HSE06's gap, which is too narrow in such halides, and leave out excitons, which lower a real edge and so take back part of that error. In our tests on five, that gap lay from 1.5 eV under the measured edge of absorption to 0.3 above it.", "The remaining notes are on the crystal's structure and ground state.", "The gap of a halide in r²SCAN+rVV10 is typically 25 to 35% too narrow, by our tests.", "r²SCAN+rVV10 can choose the wrong magnetic order, or give one to a crystal that really has none."], "caution": "The crystal's structure or ground state is in some doubt; see the notes after the results.", "structure": {"cell": {"a": 10.432}, "sites": [["Cs", "8c", 0.25, 0.25, 0.25], ["Li", "4a", 0, 0, 0], ["Gd", "4b", 0.5, 0.5, 0.5], ["Cl", "24e", 0.2458, 0, 0]], "relaxed_in": "r²SCAN+rVV10", "starting_structure": "a calculated one from the Materials Project"}, "values": {"refractive_index_at_long_wavelengths": 1.68, "electronic_permittivity": 2.83, "refractive_index_at_589_nm": 1.7, "abbe_number": 54, "onset_of_direct_absorption_at_1_per_μm_eV": 6.2, "onset_above_band_gap_eV": 0.07, "onset_of_direct_absorption_at_10_per_μm_eV": 7.34, "direct_absorption_at_589_nm_per_μm": 0, "efficiency_of_an_ideal_solar_cell_0.5_μm_thick_by_direct_absorption_percent": 0.0}, "ground_state": {"method": "r²SCAN+rVV10", "program": "dft", "energy_above_hull_meV_per_atom": 0, "magnetic_order": "ferromagnetic", "kind_of_order_is_decided_in_this_method": false}, "notes_on_the_results": {"notes": ["Every transition is moved up by 1.85 eV, which makes the least direct gap 6.13 eV, as in HSE06. That is also its band gap.", "The transition across r²SCAN+rVV10's least direct gap, at Γ, is forbidden or nearly so: its Kane energy 2|p|²/m is under 0.01 eV. The first transition at that point whose mean Kane energy is 1 eV or more lies 1.06 eV higher.", "Up to 13 eV, the mean ε₂, smoothed by 0.1 eV, has peaks of 0.31 at 6.5 eV, 2.1 at 7.6 eV, 2.7 at 8.5 eV and 5.0 at 10.4 eV.", "The remaining notes are on the crystal's structure and ground state.", "The magnetic order is undecided, since the lowest states are too close to rank with confidence. The spins lie 7.4 Å or more apart and hardly couple, so they would be paramagnetic at all but the lowest temperatures."]}, "run_times": {"this_property": ["HSE06 single point with band energies (10 atoms, 16 k-points, bands at 2 k-points, spin-polarised): 15 s on 16 vCPUs (AMD EPYC).", "r²SCAN+rVV10 single point with independent-particle optics (10 atoms, 128 k-points, 107 bands, k·p interpolation between the k-points, spin-polarised): 57 s on 4 vCPUs (AMD EPYC).", "r²SCAN+rVV10 single point with independent-particle optics (10 atoms, 128 k-points, 1 k-point for the optics, 37 empty bands, spin-polarised): 64 s on 4 vCPUs (Intel Xeon).", "Together these used 12 vCPU-minutes."]}}